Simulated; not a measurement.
{"material": "amorphous SiO₂/largely crystalline HfO₂ with an oxide layer of 75% Pr and 25% Sr", "family": "dipole layers between amorphous silica and largely crystalline hafnia", "design": {"dopant": "Sr", "codopant": "Pr", "share": 75}, "added_cations_1e14_per_cm2": {"Pr": 5.44, "Sr": 1.81}, "method": "Learned potentials made this structure. NEP89 quenched the two films, and PET-MAD relaxed them, and then, with every mass set to 25 u, melted the middle of the stack at 5000 K, held it at 3200 K for 4.5 ps, cooled it to 1400 K in 9 ps and then to 100 K, and relaxed it. r²SCAN in our DFT code at 500 eV (PAW, Γ point, dipole correction) then relaxed it for up to 12 steps, towards 0.12 eV/Å. Atoms tagged 0 stayed where the potentials put them, and those tagged 2 moved as one body. The undoped stacks' and crystalline oxides' values were calculated beforehand in our DFT code, with the same PAW files. A threshold shift is the vacuum step of a blank, which is the same stack with a layer of HfO₂, less this stack's. The learned potential is poor for open 4f shells, so it melted La in place of Pr, and only the DFT relaxation tells the two apart. There Pr is trivalent, with its 4f electrons held in the core, so their levels are left out of the gap.", "check_against_measurements": "This method missed its check: for six elements, differences between mean shifts were 0.32 V off, where 0.25 was allowed and predicting no change gives 0.44. That supports a large change's direction, and not its size. The other quantities are unchecked. No measured shift was compared for Pr. Measured with Sr alone, in other stacks: the most negative of five caps of unknown dose (Kirsch et al., Applied Physics Letters, 2008), whose shifts were 0.25 to 0.6 V in size (Sivasubramani et al., VLSI Symposium 2007).", "limits": "There is no silicon channel, gate metal or fixed charge, and the layer was put at the interface by hand. The potentials have no explicit long-range electrostatics. PET-MAD's energies favour large dipoles more than r²SCAN's do, so it probably exaggerates differences between layers. The slab's free faces can set its gap. The melt's height is fixed by an assumed volume for each oxide, which the added thickness mostly repeats.", "note": "This is one small glass. Its step scatters from glass to glass by 0.6 to 1.2 V, depending on the layer, so only the mean of many is a prediction. A state's shares are as our DFT code divides it among the atoms, and another division would give other shares.", "caution": "Some of these results are doubtful; see the notes after them.", "zero_of_the_shifts": "The blank only adds HfO₂ to HfO₂, which should shift nothing, yet its vacuum step lies 0.26 ± 0.05 V from that of the stack with no layer, for an unknown cause. So the zero of these shifts is unsure by about that much, and those from the blank were mostly more negative than the measured ones.", "threshold_shift_of_all_cells_V": {"mean": -0.801, "standard_error": 0.067, "cells": 128, "mean_from_the_stack_with_no_layer": -0.536}, "r2SCAN": {"vacuum_step_hafnia_less_silica_eV": 0.274, "slab_gap_eV": 3.788, "highest_filled_state_shares": {"O": 0.95, "Si": 0.0, "Hf": 0.05, "Pr": 0.0, "Sr": 0.0}, "lowest_empty_state_shares": {"O": 0.68, "Si": 0.2, "Hf": 0.01, "Pr": 0.07, "Sr": 0.04}, "threshold_shift_V": -1.697, "largest_force_left_eV_per_angstrom": 0.056, "dopants": {"Pr": {"effective_coordination_number": 5.49, "oxygen_bond_angstrom": 2.413, "share_of_its_oxygens_on_Si": 0.52, "share_of_its_oxygens_on_Hf": 0.56}, "Sr": {"effective_coordination_number": 5.1, "oxygen_bond_angstrom": 2.52, "share_of_its_oxygens_on_Si": 0.67, "share_of_its_oxygens_on_Hf": 0.42}}, "Si_O_Si_bridges": 40, "oxygens_on_one_Si": 16, "O_O_bonds": 0}, "structure_from_the_learned_potentials": {"cell_angstrom": [10.5, 10.5, 29.0], "elements": "O O Si O O O O O O Si Si O Si Si Si O O O Si O O O Si O O O Si Si O O Si O O O Si O Si O O Si O O O O O Si O Si O Si Si O O Si Si Si O O O O O Si O O O O Si Si O O O O Hf Hf O Hf O O Hf O Hf O O Hf Hf O Hf O Hf O O O O O O Hf O O O O O Hf O Hf O O Hf Hf O O Hf O O O O O O O O O Hf O O O O Hf O O Hf Hf Hf O O Hf O Hf Hf O O O O O Hf O Pr O O Pr O O Pr Pr O O O O O Pr O Sr Pr Sr O", "tags": "1000010001111101010001000001111010010001110111011001110010010001001010101112121211112221212222111111221111212121222121221211221211112222222211221111111111111111111", "positions_angstrom": [[5.24, 4.264, 10.096], [2.27, 1.735, 8.31], [4.449, 5.534, 6.112], [8.019, 7.15, 5.12], [8.524, 3.012, 6.344], [0.154, 5.13, 10.472], [5.318, 6.712, 5.371], [0.569, 9.319, 8.56], [6.514, 10.289, 7.61], [2.729, 0.708, 9.529], [3.106, 7.079, 11.673], [5.842, 8.806, 9.688], [0.374, 1.19, 11.41], [5.425, 5.465, 15.741], [6.81, 8.898, 8.427], [5.288, 8.685, 18.226], [5.598, 1.404, 5.747], [8.358, 9.0, 9.083], [6.651, 0.181, 6.012], [6.735, 7.722, 7.318], [9.37, 0.597, 7.763], [3.021, 0.691, 13.075], [8.494, 4.187, 7.457], [1.124, 5.967, 8.235], [9.398, 8.479, 6.811], [2.342, 7.92, 7.089], [1.857, 1.486, 6.722], [9.707, 3.757, 10.164], [3.958, 1.131, 10.5], [3.306, 1.924, 15.645], [9.516, 1.168, 16.662], [7.057, 4.287, 8.157], [6.793, 7.072, 11.393], [2.818, 5.676, 6.018], [5.484, 4.293, 8.502], [3.734, 3.13, 12.058], [4.62, 2.615, 6.245], [8.17, 0.663, 5.575], [8.886, 5.684, 7.041], [5.832, 8.32, 11.239], [2.204, 7.308, 12.954], [5.992, 6.651, 14.746], [1.88, 10.378, 6.49], [4.261, 8.217, 11.658], [1.53, 0.392, 10.588], [1.516, 5.59, 9.725], [4.791, 5.529, 7.708], [3.878, 4.308, 10.972], [6.509, 9.452, 12.233], [1.972, 9.331, 7.724], [1.638, 6.504, 6.769], [8.494, 3.863, 11.2], [9.512, 0.376, 11.638], [6.07, 10.436, 13.497], [9.27, 1.555, 6.44], [6.573, 7.714, 5.698], [3.92, 5.669, 11.85], [0.367, 1.914, 6.163], [4.869, 4.063, 5.512], [5.482, 1.281, 12.73], [4.868, 2.918, 7.846], [9.285, 6.987, 6.158], [3.149, 9.836, 8.715], [5.138, 9.713, 14.584], [9.59, 3.572, 8.485], [6.321, 9.27, 5.225], [3.991, 1.507, 12.106], [9.541, 9.507, 8.067], [2.136, 6.952, 10.378], [3.066, 2.214, 5.925], [2.628, 4.422, 9.934], [0.346, 6.641, 5.767], [4.57, 2.652, 19.408], [8.527, 10.056, 19.702], [10.202, 0.737, 20.267], [3.232, 0.791, 22.343], [6.99, 5.906, 20.273], [8.482, 9.882, 21.864], [4.092, 7.087, 18.498], [6.73, 7.478, 23.878], [0.988, 8.125, 16.607], [10.186, 5.847, 20.267], [8.81, 0.181, 17.72], [4.904, 10.002, 19.677], [10.231, 6.038, 22.354], [3.228, 4.664, 23.828], [8.485, 3.374, 23.451], [3.011, 7.616, 16.949], [4.983, 8.625, 23.448], [1.026, 7.41, 18.593], [1.483, 7.154, 22.062], [4.98, 1.909, 22.058], [4.982, 7.157, 22.06], [3.229, 9.915, 23.811], [1.235, 3.441, 15.02], [9.364, 7.17, 18.888], [0.711, 1.702, 12.934], [0.19, 2.538, 10.534], [0.932, 6.592, 15.397], [3.406, 8.531, 19.89], [10.23, 7.477, 23.877], [3.232, 6.038, 22.354], [3.414, 0.834, 20.223], [0.995, 1.777, 19.172], [6.507, 3.186, 19.527], [9.53, 7.837, 16.955], [6.731, 6.041, 22.351], [2.772, 3.847, 16.243], [10.235, 2.224, 23.871], [5.073, 1.043, 18.295], [8.482, 8.628, 23.449], [3.819, 5.28, 15.319], [8.487, 4.633, 21.871], [1.486, 1.908, 22.052], [1.477, 9.88, 21.864], [8.602, 5.367, 18.12], [6.734, 9.92, 23.82], [6.199, 4.081, 15.41], [4.987, 9.881, 21.865], [10.236, 4.666, 23.829], [1.447, 9.036, 19.869], [3.232, 2.221, 23.878], [8.417, 2.306, 16.218], [1.85, 9.575, 15.303], [4.977, 4.63, 21.872], [4.981, 3.374, 23.453], [10.174, 0.676, 15.238], [6.732, 4.667, 23.822], [1.779, 1.034, 14.655], [8.055, 4.381, 19.831], [1.408, 4.875, 19.631], [3.171, 5.865, 19.948], [8.48, 7.157, 22.06], [10.234, 0.789, 22.345], [6.732, 2.227, 23.874], [1.482, 8.624, 23.449], [6.732, 0.792, 22.346], [3.234, 7.474, 23.88], [10.231, 9.918, 23.819], [8.483, 1.908, 22.058], [10.296, 3.399, 19.476], [9.125, 4.277, 14.202], [1.484, 3.373, 23.45], [1.482, 4.629, 21.869], [0.562, 5.482, 13.453], [7.312, 0.482, 14.349], [9.258, 6.694, 12.907], [5.777, 1.947, 16.275], [4.321, 3.449, 17.598], [9.991, 8.653, 20.17], [9.855, 4.282, 16.518], [3.639, 7.971, 14.731], [2.488, 3.106, 19.602], [0.292, 2.007, 17.29], [6.726, 0.313, 20.242], [7.792, 8.389, 18.956], [1.396, 10.285, 18.409], [7.445, 5.406, 12.953], [1.535, 4.684, 17.591], [7.076, 8.235, 16.628], [8.903, 2.002, 13.612], [8.938, 8.578, 11.576], [5.448, 6.12, 17.24]]}, "structure_after_r2SCAN": {"cell_angstrom": [10.5, 10.5, 29.0], "elements": "O O Si O O O O O O Si Si O Si Si Si O O O Si O O O Si O O O Si Si O O Si O O O Si O Si O O Si O O O O O Si O Si O Si Si O O Si Si Si O O O O O Si O O O O Si Si O O O O Hf Hf O Hf O O Hf O Hf O O Hf Hf O Hf O Hf O O O O O O Hf O O O O O Hf O Hf O O Hf Hf O O Hf O O O O O O O O O Hf O O O O Hf O O Hf Hf Hf O O Hf O Hf Hf O O O O O Hf O Pr O O Pr O O Pr Pr O O O O O Pr O Sr Pr Sr O", "tags": "1000010001111101010001000001111010010001110111011001110010010001001010101112121211112221212222111111221111212121222121221211221211112222222211221111111111111111111", "positions_angstrom": [[5.266, 4.296, 10.095], [2.27, 1.735, 8.31], [4.449, 5.534, 6.112], [8.019, 7.15, 5.12], [8.524, 3.012, 6.344], [0.212, 5.148, 10.47], [5.318, 6.712, 5.371], [0.569, 9.319, 8.56], [6.514, 10.289, 7.61], [2.764, 0.714, 9.512], [3.166, 7.144, 11.644], [5.822, 8.821, 9.663], [0.471, 1.255, 11.335], [5.601, 5.706, 15.427], [6.81, 8.898, 8.427], [5.344, 8.921, 17.857], [5.598, 1.404, 5.747], [8.356, 9.008, 9.072], [6.651, 0.181, 6.012], [6.735, 7.722, 7.318], [9.37, 0.597, 7.763], [3.114, 0.676, 12.988], [8.494, 4.187, 7.457], [1.124, 5.967, 8.235], [9.398, 8.479, 6.811], [2.342, 7.92, 7.089], [1.857, 1.486, 6.722], [9.796, 3.751, 10.149], [4.01, 1.18, 10.423], [3.514, 2.099, 15.4], [9.644, 1.233, 16.4], [7.057, 4.287, 8.157], [6.937, 7.118, 11.28], [2.818, 5.676, 6.018], [5.484, 4.293, 8.502], [3.759, 3.145, 12.023], [4.62, 2.615, 6.245], [8.17, 0.663, 5.575], [8.886, 5.684, 7.041], [5.943, 8.34, 11.218], [2.257, 7.465, 12.891], [6.182, 6.885, 14.439], [1.88, 10.378, 6.49], [4.384, 8.21, 11.675], [1.584, 0.361, 10.567], [1.57, 5.618, 9.718], [4.791, 5.529, 7.708], [3.896, 4.335, 10.961], [6.622, 9.504, 12.171], [1.972, 9.331, 7.724], [1.638, 6.504, 6.769], [8.616, 3.786, 11.225], [9.567, 0.522, 11.556], [6.19, 10.543, 13.398], [9.27, 1.555, 6.44], [6.573, 7.714, 5.698], [3.879, 5.685, 11.843], [0.367, 1.914, 6.163], [4.869, 4.063, 5.512], [5.571, 1.337, 12.589], [4.868, 2.918, 7.846], [9.285, 6.987, 6.158], [3.149, 9.836, 8.715], [5.304, 9.832, 14.52], [9.59, 3.572, 8.485], [6.321, 9.27, 5.225], [4.058, 1.53, 12.034], [9.541, 9.507, 8.067], [2.207, 6.989, 10.331], [3.066, 2.214, 5.925], [2.676, 4.443, 9.887], [0.346, 6.641, 5.767], [4.649, 2.879, 19.122], [8.582, 10.2, 19.389], [10.212, 0.962, 19.91], [3.27, 0.94, 21.989], [7.075, 6.076, 19.879], [8.52, 10.032, 21.51], [4.32, 7.225, 18.258], [6.769, 7.627, 23.523], [1.077, 8.219, 16.458], [10.171, 5.926, 19.945], [8.833, 0.263, 17.387], [4.94, 10.2, 19.323], [10.27, 6.188, 22.0], [3.266, 4.814, 23.474], [8.523, 3.523, 23.096], [3.103, 7.667, 16.802], [5.021, 8.775, 23.094], [1.053, 7.348, 18.376], [1.521, 7.304, 21.708], [5.018, 2.058, 21.703], [5.02, 7.306, 21.705], [3.268, 10.064, 23.457], [1.424, 3.563, 14.779], [9.316, 7.296, 18.605], [0.853, 1.814, 12.811], [0.351, 2.566, 10.395], [0.988, 6.648, 15.296], [3.541, 8.655, 19.612], [10.268, 7.626, 23.523], [3.27, 6.187, 22.0], [3.39, 1.006, 19.861], [1.202, 1.826, 18.93], [6.618, 3.34, 19.18], [9.611, 8.072, 16.742], [6.769, 6.19, 21.997], [3.002, 4.05, 15.932], [10.274, 2.373, 23.517], [5.106, 1.275, 17.999], [8.52, 8.778, 23.095], [3.991, 5.548, 15.006], [8.525, 4.782, 21.517], [1.524, 2.058, 21.698], [1.515, 10.029, 21.51], [8.7, 5.487, 17.76], [6.772, 10.07, 23.466], [6.346, 4.312, 15.041], [5.025, 10.03, 21.511], [10.275, 4.816, 23.474], [1.534, 8.954, 19.638], [3.27, 2.37, 23.523], [8.595, 2.442, 16.015], [1.977, 9.706, 15.209], [5.015, 4.78, 21.518], [5.019, 3.523, 23.098], [10.249, 0.736, 14.964], [6.77, 4.816, 23.468], [1.898, 1.177, 14.556], [8.15, 4.538, 19.481], [1.486, 5.062, 19.284], [3.265, 6.036, 19.668], [8.518, 7.307, 21.706], [10.272, 0.938, 21.99], [6.77, 2.376, 23.519], [1.52, 8.773, 23.095], [6.77, 0.941, 21.992], [3.272, 7.624, 23.526], [10.269, 10.068, 23.465], [8.521, 2.058, 21.704], [10.482, 3.529, 18.991], [9.306, 4.372, 14.075], [1.523, 3.522, 23.096], [1.52, 4.778, 21.515], [0.694, 5.587, 13.353], [7.414, 0.658, 14.224], [9.394, 6.843, 12.845], [5.976, 2.186, 16.076], [4.505, 3.718, 17.317], [10.027, 8.787, 19.852], [10.101, 4.302, 16.381], [3.734, 8.164, 14.622], [2.607, 3.308, 19.319], [0.523, 1.941, 16.993], [6.771, 0.475, 19.891], [7.787, 8.557, 18.66], [1.462, 10.234, 18.216], [7.608, 5.525, 12.923], [1.764, 4.786, 17.28], [7.211, 8.631, 16.285], [9.031, 2.149, 13.446], [9.056, 8.706, 11.579], [5.646, 6.34, 16.921]]}, "notes_on_the_results": {"known_limit": "Where our DFT code holds a lanthanide's 4f shell in the core, it uses pslibrary's PAW files with an added f projector. That projector was set by agreement with VASP, so a repeat in VASP isn't wholly independent. "}, "run_times": ["melt and quench of 2 cells with the learned potential PET-MAD, 64 runs (163 atoms): 2,326 to 5,967 s each on 4 vCPUs (AMD EPYC, Intel Xeon).", "r²SCAN relaxation in our DFT code, 128 runs (163 atoms): 181 to 1,067 s each on 16 vCPUs (AMD EPYC, Intel Xeon).", "HSE06 single point in our DFT code, 4 runs (163 atoms): 485 to 1,467 s each on 16 vCPUs (AMD EPYC, Intel Xeon)."]}